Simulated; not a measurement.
{"formula": "Mn2TiGa", "space_group": "P4/mmm", "property": "relaxed structure and formation energy", "method": {"name": "r²SCAN", "program": "dft", "known_error": "On magnetic metals in our tests, it missed measured formation enthalpies by 0.08 eV per atom and volumes by 2% on average. Its competing phases and elements may have used one too. Put on one zero, their energies agreed within 0.13 meV per atom in nine of ten, but about one magnetic run in fifty ended in another state."}, "notes": ["A learned potential took the relaxation's first steps, and DFT finished it. No distortion of lower symmetry was looked for, except any that an order of spins or orbitals brings, so the crystal may be unstable against one.", "The hull is built from a list of measured and predicted phases of these elements, in the same method. Most of those were relaxed by a learned potential and then loosely by DFT, which in a few left the potential's cell as it was.", "In our tests the cohesive energies of 22 transition metals missed by 0.4 eV per atom on average, and a compound carries its elements' errors in proportion.", "The states at the Fermi level are averaged over about 0.1 eV.", "r²SCAN can give a metal moments that are too large, or that the real one lacks, and can choose the wrong order."], "values": {"formation_energy_eV_per_atom": -0.275, "energy_above_hull_meV_per_atom": 10, "cohesive_energy_eV_per_atom": 3.77, "band_gap_eV": 0.0, "states_at_fermi_level_per_eV_per_atom": 0.41, "unenhanced_sommerfeld_coefficient_mJ_per_K2_per_mol_of_atoms": 0.97, "density_g_per_cm3": 6.95, "volume_Å3_per_atom": 13.59, "magnetic_order": "ferrimagnetic", "kind_of_order_is_decided_in_this_method": true, "net_moment_μB_per_formula_unit": 3.54, "dimensions_of_bonding": 3, "is_polar": false, "nearest_neighbours_Å": {"Mn–Ga": 2.62, "Mn–Ti": 2.62}, "neighbours": {"Mn": "4 Ti at 2.62 Å, 4 Ga at 2.62 Å and 4 Mn at 2.86 Å [cuboctahedron]", "Ti": "8 Mn at 2.62 Å, 4 Ga at 2.86 Å and 2 Ti at 3.32 Å", "Ga": "8 Mn at 2.62 Å and 4 Ti at 2.86 Å [cuboctahedron]"}, "shortest_distances_of_other_pairs_Å": {"Ga–Ga": 3.32}, "lowest_mixture_of_other_formulas": [{"formula": "Ti4MnGa3", "space_group": "I4/mcm", "share_of_atoms": 0.5, "formation_energy_eV_per_atom": -0.485, "structure_is_from": "our own calculations"}, {"formula": "Mn3Ga", "space_group": "I4/mmm", "share_of_atoms": 0.25, "formation_energy_eV_per_atom": -0.172, "structure_is_from": "the Materials Project"}, {"formula": "Mn", "share_of_atoms": 0.25}], "energy_above_that_mixture_meV_per_atom": 10}, "structure": {"cell": {"a": 4.046, "c": 3.321}, "sites": [["Mn", "2e", 0, 0.5, 0.5], ["Ti", "1a", 0, 0, 0], ["Ga", "1c", 0.5, 0.5, 0]], "relaxed_in": "r²SCAN", "before_relaxation": {"source": "a calculated one from the Open Quantum Materials Database", "space_group": "P4/mmm", "cell": {"a": 4.056, "c": 3.214}, "sites": [["Mn", "2e", 0, 0.5, 0.5], ["Ti", "1a", 0, 0, 0], ["Ga", "1c", 0.5, 0.5, 0]]}}, "notes_on_the_results": {"notes": ["The formation energy is relative to antiferromagnetic δ-Mn (lower in r²SCAN than its usual form), ω-Ti (lower in r²SCAN than its usual form) and α-Ga.", "Another structure of this formula, one from the Materials Project in space group Fm-3m, lies 5 meV per atom above the crystal, which counts as a tie, and its volume is about 5% larger.", "The relaxed crystal is itself among the listed phases, one from OQMD."]}, "run_times": {"relaxation_and_ground_state": ["The learned potential PET-OMat, first guess at the structure, which DFT may not use (4 atoms): 18 s on 4 vCPUs (AMD EPYC).", "r²SCAN single point, 4 runs (spin-polarised): from 6 s (4 atoms, 160 k-points) to 43 s (8 atoms, 384 k-points, light settings) on 4 vCPUs (AMD EPYC), summing to 86 s.", "r²SCAN relaxation (4 atoms, 686 k-points, spin-polarised, 7 steps): 15 s on 4 vCPUs (AMD EPYC).", "r²SCAN relaxation, 6 runs (spin-polarised): from 12 s (4 atoms, 640 k-points, 5 steps) to 33 s (4 atoms, 3,432 k-points, 6 steps) on 16 vCPUs (AMD EPYC), summing to 2.3 min.", "r²SCAN single point, 11 runs (light settings): from 6 s (4 atoms, 768 k-points) to 25 s (8 atoms, 384 k-points, spin-polarised) on 4 vCPUs (AMD EPYC), summing to 2.7 min.", "r²SCAN single point, 2 runs (8 atoms, spin-polarised): 11 s (384 k-points, light settings) and 19 s (770 k-points) on 16 vCPUs (AMD EPYC).", "r²SCAN single point with band energies (4 atoms, 3,744 k-points, bands at 354 k-points, spin-polarised): 13 s on 16 vCPUs (AMD EPYC).", "Together these used 66 vCPU-minutes."]}}